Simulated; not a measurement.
{"formula": "Bi2ZnO4", "space_group": "C2/m", "property": "orbital make-up of the electronic states", "method": {"name": "r²SCAN+rVV10, with Löwdin's projections of the states", "program": "our DFT code", "known_error": "In our tests on 61 crystals, our DFT code and VASP agreed within 0.05 eV on a centre and 1 point on a share nine times in ten, but another choice of orbitals often changes a share by 10 to 60% of itself, and typically moves a centre by 0.1 eV, or by 0.3 for an early metal's d and 0.7 for a metal's p."}, "notes": ["Our DFT code projects the states on free atoms' orbitals, made orthogonal by Löwdin's method, and our own script averages over energy, so counts and shares are approximate.", "A shell's centre is the mean energy of the middle 80% of its filled states, over all its element's atoms, and its marks are the means around their 10% and 90% points. Its count includes its share of the bonds, so a formally empty shell has one too.", "What a shell has below the lowest energy that is counted, as in the 2s bands of N, O and F, is left out, so its count can be short.", "In our tests against measurement (in arXiv:1505.05245 and arXiv:2007.11150), r²SCAN put the d states of Zn and Cd 1.6 to 3.2 eV too high.", "Energies are from the valence-band top, and states are counted down to −12 eV, or −17 for Bi 6s and Zn 3d. A shell may have gaps between its marks, so its centre is a mean and needn't be a level. Weight in a distant band can pull a mark far out, and the centre too.", "The shares of the highest filled and the lowest empty state are means over any states that are degenerate with them. Those within 0.3 eV can differ, since a flatter band nearby can outweigh that state.", "The rest of the states lies in shells that aren't named, such as most elements' outer s, or in no orbital, as between the atoms. Most metals' empty p shells aren't projected on, so their neighbours' counts and shares take in part of that weight.", "These states are calculated without spin–orbit coupling, which would split Bi 6p.", "The remaining notes are on the crystal's structure and ground state.", "The gap of an oxide of Zn, Cd, In or tetravalent Sn in r²SCAN+rVV10 is often half the real one.", "With spin–orbit coupling a gap in r²SCAN+rVV10 is usually too narrow, so it needn't be nearer the real one than the gap without."], "caution": "The crystal's structure or ground state is in some doubt; see the notes after the results.", "structure": {"cell": {"a": 10.201, "b": 3.371, "c": 13.038, "beta": 112.34}, "sites": [["Bi", "4i", 0.2123, 0, 0.3657], ["Bi", "4i", 0.3422, 0, 0.1346], ["Zn", "2a", 0, 0, 0], ["Zn", "2c", 0, 0, 0.5], ["O", "4i", 0.0098, 0, 0.8529], ["O", "4i", 0.1547, 0, 0.6522], ["O", "4i", 0.3411, 0, 0.9696], ["O", "4i", 0.3744, 0, 0.53]], "relaxed_in": "r²SCAN+rVV10", "starting_structure": "a guess, made by putting other elements into a structure that a learned potential had relaxed, and scaling its cell"}, "values": {"filled_shells": {"Bi 6s": {"electrons_per_atom": 1.7, "centre_eV": -8.73, "lower_mark_eV": -10.2, "upper_mark_eV": -1.3}, "Bi 6p": {"electrons_per_atom": 1.4, "centre_eV": -3.81, "lower_mark_eV": -5.9, "upper_mark_eV": -1.5}, "Zn 3d": {"electrons_per_atom": 9.9, "centre_eV": -5.09, "lower_mark_eV": -5.8, "upper_mark_eV": -3.1}, "O 2p": {"electrons_per_atom": 5.1, "centre_eV": -2.93, "lower_mark_eV": -6.0, "upper_mark_eV": -0.9}}, "shares_within_0.3_eV_of_the_valence_band_top_percent": {"O 2p": 75, "Bi 6s": 10, "Zn 3d": 8, "Bi 6p": 4, "the rest": 2}, "shares_within_0.3_eV_of_the_conduction_band_bottom_percent": {"Bi 6p": 65, "O 2p": 13, "Bi 6s": 3, "the rest": 19}, "shares_of_the_highest_filled_state_percent": {"O 2p": 76, "Bi 6s": 11, "Zn 3d": 9, "Bi 6p": 2, "the rest": 2}, "shares_of_the_lowest_empty_state_percent": {"Bi 6p": 68, "O 2p": 11, "Bi 6s": 1, "the rest": 20}}, "ground_state": {"method": "r²SCAN+rVV10", "program": "our DFT code", "energy_above_hull_meV_per_atom": 84, "magnetic_order": "none"}, "notes_on_the_results": {"notes": ["The remaining notes are on the crystal's structure and ground state.", "The crystal's relaxation moved far from the starting structure.", "Another structure of this formula, one built by analogy with a form of ZnSb₂O₄, in space group P4_2/mbc, lies 30 meV per atom below the crystal."]}, "run_times": {"this_property": ["Our DFT code, r²SCAN+rVV10 single point with density of states (14 atoms, 8×8×8 k-mesh, 18×18×18 k-mesh for the density of states): 99 s on 16 vCPUs (AMD EPYC)."]}}